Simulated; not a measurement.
{"formula": "Cs3KCu2F9", "space_group": "P-3m1", "property": "magnetic ground state among collinear orders", "method": {"name": "r²SCAN", "program": "dft", "known_error": "On insulators without a U in our tests, it told rightly whether a magnet has a net moment or is an antiferromagnet in 124 of 135, missed measured ordered moments by 0.4 μB on average, and gave an order to 9 of 22 that really have none. Its competing phases and elements may have used any of our builds. Put on one zero, their energies agreed within 0.13 meV per atom in nine of ten, but about one magnetic run in fifty ended in another state."}, "notes": ["The moments are spins alone, and a site's is that within a sphere whose radius is about 0.4 of its atom's shortest bond.", "A label such as F1 counts that element's sites, in the structure's order."], "caution": "Some of these results are doubtful; see the notes after them.", "values": {"magnetic_order": "antiferromagnetic", "kind_of_order_is_decided_in_this_method": true, "net_moment_μB_per_formula_unit": 0.0, "site_moments_μB": {"Cu": [0.97, -0.97], "F1": [0.12, -0.12, 0.0], "F2": [0.12, -0.12, 0.06, -0.06]}, "list_of_orders": [{"order": "the ground state's order (spins opposed in 2/3 of the Cu–Cu pairs at 4.19 Å, 1/3 at 6.48 Å and none at 7.43 Å)", "energy_meV_per_magnetic_atom": -29}, {"order": "spins opposed in 2/3 of the Cu–Cu pairs at 4.19 Å, 2/3 at 6.48 Å and none at 7.43 Å", "energy_meV_per_magnetic_atom": -29}, {"order": "spins opposed in 1/3 of the Cu–Cu pairs at 4.19 Å, 2/3 at 6.48 Å and all at 7.43 Å", "energy_meV_per_magnetic_atom": -23}, {"order": "spins opposed in 1/3 of the Cu–Cu pairs at 4.19 Å, 1/3 at 6.48 Å and 2/3 at 7.43 Å", "energy_meV_per_magnetic_atom": -21}, {"order": "parallel spins", "energy_meV_per_magnetic_atom": 0}, {"order": "spins opposed in all of the Cu–Cu pairs at 4.19 Å, none at 6.48 Å and all at 7.43 Å", "energy_meV_per_magnetic_atom": 67}]}, "structure": {"cell": {"a": 6.131, "c": 7.662}, "sites": [["Cs", "1a", 0, 0, 0], ["Cs", "2d", "1/3", "2/3", 0.3402], ["K", "1b", 0, 0, 0.5], ["Cu", "2d", "1/3", "2/3", 0.8552], ["F", "3e", 0.5, 0, 0], ["F", "6i", 0.1873, 0.8127, 0.7088]], "relaxed_in": "r²SCAN", "starting_structure": "a calculated one from the Alexandria database"}, "ground_state": {"method": "r²SCAN", "program": "dft", "energy_above_hull_meV_per_atom": 43}, "notes_on_the_results": {"notes": ["By their coarse meshes of k-points, the list's energies can be several meV off.", "Spins are opposed in 2/3 of the Cu–Cu pairs at 4.18 Å. The spins form (101) layers 1.6 to 2.7 Å apart, two up and two down. The pairs that F bridges at over 140° are Cu–F–Cu at 4.18 Å (180°), 2/3 opposed.", "This is the lowest state found from 14 collinear starts. The list's distances and energies, per Cu, are from rougher runs with fewer k-points, on the structure to which parallel spins first relaxed. With the two compared states relaxed and with the full k-points, this state lies 40 meV per Cu below parallel spins. The list leaves out further states, from −21 up. In the list, the states at −23, −21, 0 and +67 are metals.", "The starting structure's symmetry leaves electrons in a partly filled degenerate level, which this order's lower symmetry splits. Parallel spins weren't found with it split alike, so the difference between the two isn't a coupling of spins alone.", "In its magnetic order, a distortion strains the crystal by up to 2.1% and shifts atoms by up to 0.06 Å, which is averaged out in the structure that is given. Before that averaging, Cu has 6 F at 1.88 to 2.15 Å.", "Without a U, the gap in r²SCAN of a compound with moments on an open d shell can be several times too narrow."]}}